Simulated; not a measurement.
{"formula": "KBaOsO4", "space_group": "I4mm", "property": "electric field gradients and quadrupole couplings", "method": {"name": "r²SCAN", "program": "dft", "known_error": "These runs use the DFT code's usual PAW data, as the ground state did."}, "notes": ["The gradients are for atoms at rest. Vzz is the tensor's principal value of largest size. A coupling is the size of eQVzz/h, for the isotope's tabulated quadrupole moment Q (Stone, IAEA, INDC(NDS)-0833, 2021). A site's number counts its element's sites in the structure's order.", "Spin–orbit coupling is left out, which can move the gradients at and beside Os. In our tests it moved some heavy elements' by next to nothing, and Bi's in Bi₂Se₃ by over half.", "We haven't compared a gradient at Os with measurement, so the known error doesn't cover it.", "The gradients are those of the magnetic state, whose order, uneven filling of the orbitals or slight distortion can give a site a gradient or an asymmetry that the structure's symmetry forbids. Where it makes a site's atoms differ, the largest is given. An NQR line leaves out the hyperfine field of that order, which would split it.", "The gradient at Os depends on how its open d shell is filled, which spin–orbit coupling, left out here, can change. In our tests on four salts of Fe with nearly degenerate d orbitals, the splittings were mostly 1.6 to 3 times too large.", "The remaining notes are on the crystal's structure and ground state.", "The magnetic orders were compared without spin–orbit coupling, which is strong on Os, and can change which is lowest.", "r²SCAN can choose the wrong magnetic order, or give one to a crystal that really has none."], "caution": "The crystal's structure or ground state is in some doubt; see the notes after the results.", "structure": {"cell": {"a": 3.925, "c": 13.407}, "sites": [["K", "2a", 0, 0, 0], ["Ba", "2a", 0, 0, 0.3027], ["Os", "2a", 0, 0, 0.6438], ["O", "2a", 0, 0, 0.5005], ["O", "2a", 0, 0, 0.7945], ["O", "4b", 0, 0.5, 0.15]], "relaxed_in": "r²SCAN", "starting_structure": "a calculated one from the Alexandria database"}, "values": {"sites": {"K": {"Vzz_1e21_V_per_m2": 0.87, "asymmetry": 0.0, "isotope": "39K", "quadrupole_coupling_size_MHz": 1.27, "highest_NQR_line_MHz": 0.637}, "Ba": {"Vzz_1e21_V_per_m2": -0.7, "asymmetry": 0.03, "isotope": "137Ba", "quadrupole_coupling_size_MHz": 3.97, "highest_NQR_line_MHz": 1.99}, "Os": {"Vzz_1e21_V_per_m2": -30.5, "asymmetry": 0.0, "Vzz_axis": "along c (towards a neighbouring O)", "isotope": "189Os", "quadrupole_coupling_size_MHz": 633, "highest_NQR_line_MHz": 317}, "O1": {"Vzz_1e21_V_per_m2": 5.99, "asymmetry": 0.0, "isotope": "17O", "quadrupole_coupling_size_MHz": 3.71, "highest_NQR_line_MHz": 1.11}, "O2": {"Vzz_1e21_V_per_m2": 6.15, "asymmetry": 0.0, "isotope": "17O", "quadrupole_coupling_size_MHz": 3.8, "highest_NQR_line_MHz": 1.14}, "O3": {"Vzz_1e21_V_per_m2": 11.0, "asymmetry": 0.16, "isotope": "17O", "quadrupole_coupling_size_MHz": 6.79, "highest_NQR_line_MHz": 2.03}}}, "ground_state": {"method": "r²SCAN", "program": "dft", "energy_above_hull_meV_per_atom": 3, "magnetic_order": "antiferromagnetic"}, "notes_on_the_results": {"notes": ["By Löwdin's projections in the DFT code, Os's d orbitals hold 5.79 electrons, and dxy + dx²−y² − (dxz + dyz)/2 − dz² is −0.13, with z along the axis of Vzz. These counts move charge from anions to cations, so they compare only between sites with like neighbours, and to about 0.03 electron. A positive imbalance makes Vzz more positive, but uneven p orbitals, which aren't counted, often outweigh it.", "The remaining notes are on the crystal's structure and ground state.", "Without a U, the gap in r²SCAN of a compound with moments on an open d shell can be several times too narrow."]}, "run_times": {"this_property": ["r²SCAN single point with electric field gradients (14 atoms, 200 k-points, spin-polarised): 68 s on 4 vCPUs (Intel Xeon).", "r²SCAN single point (14 atoms, 200 k-points, spin-polarised): 46 s on 16 vCPUs (Intel Xeon).", "Together these used 17 vCPU-minutes."]}}